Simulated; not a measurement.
{"fragment": "CHNHC", "formula": "C2H2N", "face": "Ir(111)", "about": "Part of a network of reactions for the thermal atomic layer deposition of Ir on itself. The slab was cut from the crystal at rev-vdW-DF2's lattice (a = 3.859 Å), and is 11.1 Å thick, with its lowest 67% of atoms held. In rev-vdW-DF2's tests of this slab with Cl, CO and an adatom, a finer k-mesh than the energies' moved an energy of adsorption by up to 0.02 eV (1.0%), a wider cell (where the site was the same) by 0.05 eV (2.3%), and more held layers by 0.06 eV (2.9%), where the percentages are of those energies' mean size.", "method": "Plane-wave PAW DFT. rev-vdW-DF2 made the structures and vibrations, from starts that learned potentials proposed, and r²SCAN+rVV10, optB88-vdW and RPBE are single points on those structures. optB88-vdW is close kin to rev-vdW-DF2, so their agreement shows little, and RPBE has no dispersion, so it binds large fragments too weakly. A star marks what is adsorbed. Each fragment is alone in its cell on a clean face, where a film that grows is crowded and rough. Energies are electronic, with no zero-point energy unless they say so. The slab is Ir96, with its lowest 64 atoms held, in a cell of 1.03 nm² by 27.5 Å, with a dipole correction. Its k-mesh is 2×2 shifted for structures and 3×3 shifted for energies, which are extrapolated from a Gaussian smearing of 0.2 eV. Each energy had a search for lower electronic states. rev-vdW-DF2's also tested for a magnet, and the other methods have spin only where it found one. Free molecules and solids were relaxed in rev-vdW-DF2 too, in cells and meshes of their own, and each method has one cutoff for them and the slab. Atoms count as bonded within 1.22 times the sum of their covalent radii plus 0.1 Å, and hollows of different stacking aren't told apart. Wavenumbers are with the slab held still, so by the reduced mass the stretch of a bond to one of its atoms is too low, by up to about half where that atom is much the lighter.", "search": "The learned potential PET-MAD relaxed 112 starts, which were made by docking it at random sites. It then tried 64 changes to the lowest. Another learned potential relaxed 144 more starts. DFT relaxed 5 of the proposed structures.", "known_errors": ["Against 9 binding energies of H, O and small molecules on Ru, Rh and Ir, derived from measurements, the mean absolute error was 0.33 eV (29% of the mean size) in rev-vdW-DF2, 0.49 (43%) in r²SCAN+rVV10, 0.33 (29%) in optB88-vdW and 0.29 (25%) in RPBE. In rev-vdW-DF2, all of them were too strong. RPBE's error is mostly that of NH₃ and two alkanes, which it binds too weakly or not at all. In rev-vdW-DF2, 7 differences between them of over 0.2 eV (0.61 on average) were 25% off, and 100% had the right sign. So rev-vdW-DF2 missed our pass mark (0.2 eV and 25%, with differences under 50% off and 85% right in sign). Trends between faces are barely tested. No measured case had a halogen, a precursor or a large ligand, or was on Mo or a compound.", "A random 75 early fragments were searched again, about three times as hard and from another seed. In rev-vdW-DF2 that found a state over 0.1 eV lower (3% of a mean formation energy) in 6 of them, by at most 0.8 eV. The larger ones among them had had about 50 to 65 starts on PET-MAD, where later ones have 112."], "first_starts_that_became_something_else_on_PET-MAD": {"CHNC* + H*": 3, "CCHNH*": 2, "cyclo[CCHNH]*": 1}, "formation_energy_eV": {"reaction": "2 CH4(g) + NH3(g) → CHNHC* + 4.5 H2(g)", "rev-vdW-DF2": 2.66, "r²SCAN+rVV10": 2.89, "optB88-vdW": 2.75, "RPBE": 3.71, "range": "1.05 eV, 35% of their mean size (0.23 eV without RPBE)", "signs": "agree"}, "in_rev-vdW-DF2": {"bonded": "C to 3 Ir; C to 1 Ir", "bonds_to_the_slab_Å": {"C1–Ir(s)": [1.97, 1.97, 2.17], "C4–Ir(s)": [1.96]}, "own_bonds_Å": {"C1–N2": 1.42, "N2–H3": 1.02, "N2–C4": 1.33, "C4–H5": 1.09}, "bader_charge_e": -0.19, "bader_charges_e": {"C1": -0.01, "N2": -1.14, "H3": 0.42, "C4": 0.44, "H5": 0.09}, "work_function_eV": {"clean": 5.75, "with_it": 4.56}, "d_band_centre_of_the_bonded_atoms_when_clean_eV": -2.13, "largest_move_of_a_slab_atom_Å": 0.27, "wavenumbers_cm-1": "137 220 324 399 452 514 616 714 817 1046 1103 1302 1391 3066 3399", "poses_and_their_eV_above_it_on_the_structures_mesh": [["C to 3 Ir; C to 1 Ir", 0.0], ["C to 3 Ir; C to 1 Ir", 0.05], ["C to 3 Ir; C to 1 Ir", 0.11], ["C to 3 Ir; N to 1 Ir; C to 2 Ir", 0.27], ["C to 3 Ir; C to 2 Ir", 0.28]], "structure_Å": "C1 0.00 0.00 1.29; N2 -0.56 -0.32 2.56; H3 -0.18 -0.11 3.49; C4 -1.68 -0.96 2.21; H5 -2.36 -1.36 2.96; Ir(s) -1.66 -0.94 0.25; Ir(s) 1.23 -0.94 0.09; Ir(s) -0.21 1.54 0.08"}, "run_times": ["a search for a fragment's poses with the learned potential PET-MAD (101 atoms): 301 s on 16 vCPUs (AMD EPYC).", "relaxations with a learned potential, and not DFT (101 atoms): 19 s on one shared H100.", "rev-vdW-DF2 relaxation of a slab, 6 runs (96 to 101 atoms): 58 to 343 s each on 16 vCPUs (AMD EPYC, Intel Xeon).", "rev-vdW-DF2 single point on a slab, with a search for lower electronic states, 3 runs (96 to 101 atoms): 30 to 500 s each on 16 vCPUs (AMD EPYC).", "r²SCAN+rVV10 single point on a slab, with a search for lower electronic states, 2 runs (96 to 101 atoms): 206 to 699 s each on 16 vCPUs (AMD EPYC, Intel Xeon).", "optB88-vdW single point on a slab, with a search for lower electronic states, 2 runs (96 to 101 atoms): 52 to 72 s each on 16 vCPUs (AMD EPYC).", "RPBE single point on a slab, with a search for lower electronic states, 2 runs (96 to 101 atoms): 39 to 49 s each on 16 vCPUs (AMD EPYC).", "rev-vdW-DF2 force constants of an adsorbate by finite differences in the DFT code (101 atoms): 2,159 s on 16 vCPUs (Intel Xeon)."]}